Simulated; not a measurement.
{"formula": "CuSbS3", "space_group": "R-3", "property": "point defect", "of": {"defect": "Cu vacancy"}, "method": {"name": "r²SCAN+rVV10 supercell at one k-point, searched from several starting structures in PBEsol, corrected for its size, and set against HSE06's band edges", "program": "VASP 6.6.1, with our DFT code for the band edges and the permittivity, our DFT code for the search for higher spins, and pydefect 0.10.1 for the correction"}, "notes": ["Charges from +1 to −1 were calculated, in a supercell of 60 atoms whose images lie 11.3 Å apart. There, at one mean-value k-point, away from Γ, VASP relaxed nine defect structures with PBEsol, and then, with r²SCAN+rVV10, the best at each charge that the defect held. A relaxation stops, often at its first step in the second functional, once it is predicted to gain under 4 meV more in the first or 8 meV in the second, and that gain is counted. One that runs out of steps may have up to 50 meV left. The size correction (after Kumagai and Oba) uses a static permittivity of 7.3 to 18.4 by axis, from our DFT code's perturbation theory with r²SCAN. That functional gives this crystal a direct gap of only 0.34 eV, so the permittivity is a rough one, from a coarse k-mesh that avoids the points of high symmetry.", "The remaining notes are on the crystal's structure and ground state.", "r²SCAN+rVV10 puts Cu's and Ag's filled d levels too high, so such a compound's gap is typically 0.6 to 1.1 eV too narrow, and can close."], "caution": "Some of these results are doubtful; see the notes after them.", "values": {"host_band_gap_eV": 0.87, "stable_charges": null, "transition_levels": [{"charges": "+1/0", "above_valence_band_eV": null, "below_conduction_band_eV": null}, {"charges": "0/-1", "above_valence_band_eV": 0.85, "below_conduction_band_eV": 0.02}], "formation_energy_with_fermi_level_at_valence_band_top_eV": {"+1": null, "0": 0.63, "-1": 1.48}, "formation_energy_with_fermi_level_in_mid_gap_eV": null, "growth_for_these_energies": {"favours_the_defect": "most", "chemical_potentials_from_elements_at_0_K_eV": {"Cu": -0.59}, "in_equilibrium_with": ["the phases into which the crystal would decompose, in its place", "solid CuS₂ from the Materials Project", "solid Sb₂S₃ from the Materials Project", "solid Cu₉Sb₄S₁₂ (structure by analogy)"]}, "unpaired_electrons": {"+1": null, "0": 1, "-1": 0}}, "structure": {"cell": {"a": 6.282, "c": 18.16}, "sites": [["Cu", "6c", 0, 0, 0.0752], ["Sb", "6c", 0, 0, 0.3345], ["S", "18f", 0.0033, 0.3522, 0.9168]], "relaxed_in": "r²SCAN+rVV10", "starting_structure": "a calculated one from the Alexandria database"}, "ground_state": {"method": "r²SCAN+rVV10", "program": "our DFT code", "energy_above_hull_meV_per_atom": 38, "magnetic_order": "none"}, "notes_on_the_results": {"notes": ["Aligned by the mean electrostatic potential, HSE06's valence-band top lies 0.46 eV below r²SCAN+rVV10's, and its conduction-band bottom 0.11 eV above r²SCAN+rVV10's, whose gap is 0.30 eV with the supercell's settings. These values leave out spin–orbit coupling, which narrows the ground state's gap by 0.02 eV. Unless it is said below, a deep level stays put while those edges move, so its depth changes by that edge's shift.", "At a charge of −1, its 3 nearest S (at first 2.21 Å away) move by under 0.05 Å on average. At a charge of 0, with one unpaired electron and 44% of the atoms' spin on one Cu, one Cu atom nearby moves 1.3 Å, to lie between two empty sites, and then has 6 S at 2.38 to 2.86 Å. At a charge of +1, with two unpaired electrons and 31% of the atoms' spin on one Cu, one Cu atom nearby moves 1.4 Å, to lie between two empty sites, and then has 6 S at 2.44 to 2.51 Å.", "These energies put the crystal 38 meV per atom above its competing phases of other formulas, so it is taken as level with them, which narrows the chemical potentials' range or fixes them.", "Where a closed shell's last filled and first empty orbitals lay close in energy and were at least partly localised, our DFT code relaxed it in r²SCAN+rVV10 both without spin and as a triplet. For the charge of +1, where they lay 0.22 eV apart, the triplet was then relaxed in VASP too, and there it lies 0.12 eV lower than the closed shell, and so takes its place. So the spin at +1 is unsure in r²SCAN+rVV10. No state with opposed spins and no net moment was sought.", "This method gives each carrier all of its band edge's move from r²SCAN to HSE06, or none of it, though a carrier may really take a part. Carriers that several atoms near the defect share are given none, which may leave the calculated state too low at a charge of +1. So the energy at a charge of +1 turns on that, and isn't settled. That leaves the list of stable charges and the level (+1/0) unsettled.", "These numbers aren't settled, and are only for information. The charges that came out stable are +1, 0 and −1. With the Fermi level at the valence-band top, the formation energy came out at 0.18 eV at a charge of +1. Counted from the valence-band top, the runs put the level (+1/0) at 0.45 eV. In mid-gap the formation energy came out at 0.61 eV.", "The level (0/−1) lies inside r²SCAN's own conduction band, and would leave the gap if it moved with that edge to HSE06's. The level (0/−1) lies so near the conduction-band bottom that the charge −1 may not be stable. Each charge's spin was chosen at a k-point that splits degenerate levels, and in PBEsol unless another came close there or a triplet was run as above, so a higher one may be the true one. Only the nearest neighbours are listed, so longer bonds may be left out."], "on_the_method": {"known_error": "This sort of defect wasn't checked systematically, but donors' levels deeper than 0.1 eV were 0.4 eV from measured ones on average, and anion vacancies' 0.6 eV; formation energies were 0.5 eV off for Schottky and Frenkel pairs, nearly all in halides, and a like calculation of neutral oxygen vacancies was 0.8 eV off."}}, "run_times": {"this_property": ["Our DFT code, r²SCAN single point, 2 runs (10 atoms): 8 s (4×4×4 k-mesh) and 12 s (200 k-points) on 4 vCPUs (AMD EPYC).", "Our DFT code, r²SCAN single point with band energies (10 atoms, 100 k-points, bands at 112 k-points): 9 s on 16 vCPUs (AMD EPYC).", "Our DFT code, r²SCAN single point with band energies (10 atoms, 100 k-points, bands at 13 k-points): 15 s on 4 vCPUs (AMD EPYC).", "Our DFT code, HSE06 single point with band energies (10 atoms, 81 k-points, bands at 2 k-points): 77 s on 16 vCPUs (AMD EPYC).", "Our DFT code, HSE06 single point (10 atoms, 81 k-points): 57 s on 16 vCPUs (AMD EPYC).", "Our DFT code, r²SCAN single point with band energies (10 atoms, 98 k-points, bands at 4 k-points): 6 s on 4 vCPUs (AMD EPYC).", "Our DFT code, r²SCAN DFPT permittivity and Born charges with their ground state (10 atoms, 50 k-points): 2.4 min on 16 vCPUs (AMD EPYC).", "Our DFT code, r²SCAN DFPT Γ-point phonons with their ground state (10 atoms, 50 k-points): 8.3 min on 16 vCPUs (AMD EPYC).", "pydefect, finite-size charge corrections, 10 runs: 2 to 3 s each on 4 vCPUs (AMD EPYC), summing to 22 s.", "Our DFT code, r²SCAN+rVV10 relaxation of a supercell's atoms, to compare its spins, 2 runs (59 atoms, 1 k-point): 83 s (4 steps) and 6.5 min (spin-polarised, 9 steps) on 4 vCPUs (Intel Xeon).", "Its runs, timed or not, include those on the perfect crystal, and any on an element, but not those behind its hull of competing phases."]}}